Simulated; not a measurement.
{"formula": "Fe4Pd5Au", "space_group": "P4/mmm", "property": "plasma frequency and Fermi velocity", "method": {"name": "r²SCAN", "program": "The DFT code and BoltzTraP2 26.3.1", "known_error": "In our tests on 28 metals, its plasma frequencies missed the measured ones by 13% in the median and were mostly too high, most of all in the magnets Fe and FeSn, at 1.7 and 2.6 times the measured."}, "notes": ["BoltzTraP2 interpolated the bands from 165 irreducible k-points. The sums over the Fermi surface are at 300 K, without spin–orbit coupling. The plasma frequency is Drude's, unscreened. All electrons are taken to have one mean free path λ, which isn't calculated. Correlations that make electrons heavier are left out.", "These are the figures of the magnetic order that is given, and can change much with that order.", "The remaining notes are on the crystal's structure and ground state.", "r²SCAN puts the magnetic metals Cr, Fe and Co too low in energy beside many of their compounds, so one that has been made can seem unstable, most of all where that element is among its competing phases.", "r²SCAN can give a metal moments that are too large, or that the real one lacks, and can choose the wrong order."], "caution": "The crystal's structure or ground state is in some doubt; see the notes after the results.", "structure": {"cell": {"a": 2.74, "c": 18.966}, "sites": [["Fe", "2g", 0, 0, 0.0973], ["Fe", "2g", 0, 0, 0.2919], ["Pd", "1c", 0.5, 0.5, 0], ["Pd", "2h", 0.5, 0.5, 0.1944], ["Pd", "2h", 0.5, 0.5, 0.386], ["Au", "1b", 0, 0, 0.5]], "relaxed_in": "r²SCAN", "starting_structure": "a calculated one from the Alexandria database"}, "values": {"plasma_frequency_eV": 6.42, "rms_fermi_velocity_1e5_m_per_s": 5.88, "resistivity_times_mean_free_path_1e-16_ohm_m2": 8.87, "lowest_plasma_frequency_eV": 6.05, "highest_plasma_frequency_eV": 6.59, "resistivity_times_mean_free_path_along_best_axis_1e-16_ohm_m2": 7.38, "resistivity_times_mean_free_path_along_worst_axis_1e-16_ohm_m2": 14.9, "spin_polarisation_of_current_percent": 50}, "ground_state": {"method": "r²SCAN", "program": "dft", "energy_above_hull_meV_per_atom": 15, "magnetic_order": "ferromagnetic", "kind_of_order_is_decided_in_this_method": false}, "notes_on_the_results": {"notes": ["The plasma frequency is 6.59 eV in the ab plane and 6.05 along c, with a root mean square of 6.42.", "The resistivity times λ is 7.38 × 10⁻¹⁶ Ω m² in the ab plane and 14.9 along c, with a harmonic mean of 8.87.", "The mean plasma frequency is 5.55 eV for the majority spin and 3.21 eV for the minority spin, which add in squares. In these sums the two spins have 0.12 and 0.53 states per eV and atom, with root-mean-square velocities of 11.8 and 3.26 × 10⁵ m/s. With one relaxation time, the current's spin polarisation is 50%, in favour of the majority spin.", "The remaining notes are on the crystal's structure and ground state.", "The magnetic order is undecided, since the lowest states are too close to rank with confidence."]}, "run_times": {"this_property": ["r²SCAN single point with band energies, 3 runs (10 atoms, 676 k-points, spin-polarised): from 21 s (bands at 165 k-points) to 43 s (bands at 320 k-points) on 16 vCPUs (AMD EPYC), summing to 86 s.", "BoltzTraP2, band interpolation and Boltzmann transport, 2 runs (10 atoms, 26 bands): 91 s (77 irreducible k-points) and 91 s (165 irreducible k-points) on 4 vCPUs (AMD EPYC).", "Together these used 35 vCPU-minutes."]}}